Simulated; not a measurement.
{"formula": "SrPd2Al5", "space_group": "Immm", "property": "Bader charges", "method": {"name": "r²SCAN, with Bader's analysis of the density", "program": "our DFT code", "known_error": "In our tests on over 100 crystals, our DFT code's and VASP's mean charges of an element differed by 0.01 e in the median, and by about 0.3 e at most, in perchlorates, where our DFT code's match a calculation with all the electrons."}, "notes": ["Sites are numbered by element in the order of the structure's list, and are given only where an element's atoms differ by 0.05 e or more.", "A Bader charge is not an oxidation state: in a salt it's usually smaller, and in an alloy it also counts how the atoms share the space.", "Our own script averages the atoms' charges, and gives any maximum of the density on a bond between two like atoms of a non-metal or metalloid to those atoms.", "Electrons between the atoms, as in an electride, count as an atom's unless the density has a maximum there."], "structure": {"cell": {"a": 4.11, "b": 7.346, "c": 10.009}, "sites": [["Sr", "2a", 0, 0, 0], ["Pd", "4j", 0.5, 0, 0.2612], ["Al", "2d", 0.5, 0, 0.5], ["Al", "8l", 0, 0.1876, 0.346]], "relaxed_in": "r²SCAN", "starting_structure": "a calculated one from the Open Quantum Materials Database"}, "values": {"mean_charges_e": {"Sr": 1.36, "Pd": -3.47, "Al": 1.11}, "charges_of_unlike_sites_e": {"Al1": 1.28, "Al2": 1.07}, "mean_basin_volumes_Å3": {"Sr": 19.0, "Pd": 34.3, "Al": 12.7}}, "ground_state": {"method": "r²SCAN", "program": "our DFT code", "energy_above_hull_meV_per_atom": 0, "magnetic_order": "none"}, "run_times": {"this_property": ["Our DFT code, r²SCAN single point with Bader charges (8 atoms, 576 k-points): 21 s on 4 vCPUs (AMD EPYC)."]}}